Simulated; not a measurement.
{"formula": "Hf5Rh3", "space_group": "P4/mmm", "property": "plasma frequency and Fermi velocity", "method": {"name": "r²SCAN", "program": "The DFT code and BoltzTraP2 26.3.1", "known_error": "In our tests on 28 metals, its plasma frequencies missed the measured ones by 13% in the median and were mostly too high, most of all in the magnets Fe and FeSn, at 1.7 and 2.6 times the measured."}, "notes": ["BoltzTraP2 interpolated the bands from 900 irreducible k-points. The sums over the Fermi surface are at 300 K, without spin–orbit coupling. The plasma frequency is Drude's, unscreened. All electrons are taken to have one mean free path λ, which isn't calculated. Correlations that make electrons heavier are left out."], "values": {"plasma_frequency_eV": 4.11, "rms_fermi_velocity_1e5_m_per_s": 4.21, "resistivity_times_mean_free_path_1e-16_ohm_m2": 13.1, "lowest_plasma_frequency_eV": 2.76, "highest_plasma_frequency_eV": 4.64, "resistivity_times_mean_free_path_along_best_axis_1e-16_ohm_m2": 10.6, "resistivity_times_mean_free_path_along_worst_axis_1e-16_ohm_m2": 24.5}, "structure": {"cell": {"a": 3.265, "c": 13.723}, "sites": [["Hf", "1a", 0, 0, 0], ["Hf", "2g", 0, 0, 0.2363], ["Hf", "2h", 0.5, 0.5, 0.3813], ["Rh", "1b", 0, 0, 0.5], ["Rh", "2h", 0.5, 0.5, 0.1125]], "relaxed_in": "r²SCAN", "starting_structure": "a calculated one from the Alexandria database"}, "ground_state": {"method": "r²SCAN", "program": "dft", "energy_above_hull_meV_per_atom": 5, "magnetic_order": "none"}, "notes_on_the_results": {"notes": ["The plasma frequency is 4.64 eV in the ab plane and 2.76 along c, with a root mean square of 4.11. On their own k-mesh, these sums have 0.67 states per eV and atom at the Fermi level.", "The resistivity times λ is 10.6 × 10⁻¹⁶ Ω m² in the ab plane and 24.5 along c, with a harmonic mean of 13.1."]}, "run_times": {"this_property": ["r²SCAN single point with band energies, 2 runs (8 atoms, 288 k-points): 21 s (bands at 63 k-points) and 32 s (bands at 156 k-points) on 4 vCPUs (AMD EPYC).", "r²SCAN single point with band energies, 5 runs (8 atoms, 288 k-points): from 17 s (bands at 320 k-points) to 24 s (bands at 900 k-points) on 16 vCPUs (AMD EPYC), summing to 95 s.", "BoltzTraP2, band interpolation and Boltzmann transport, 4 runs (8 atoms, 8 bands): from 4 s (63 irreducible k-points) to 9 s (900 irreducible k-points) on 4 vCPUs (AMD EPYC), summing to 22 s.", "Together these used 30 vCPU-minutes."]}}